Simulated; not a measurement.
{"formula": "BaCu2GeS4", "space_group": "P3_121", "property": "the gap and the moments in a hybrid functional", "method": {"name": "a hybrid functional, starting from the crystal as relaxed in r²SCAN", "program": "dft", "settings": {"hybrid": "PBE0"}, "run_in": "PBE0", "as_run": ["The DFT code calculated the crystal as relaxed in r²SCAN, with no atom moved, in PBE0, which has 25% exact exchange at every range, with the rest of exchange and correlation from PBE."], "in_general": "Bands and any moments are made self-consistent in the hybrid from the ground state's magnetic order, with atoms held and without spin–orbit coupling. The less a crystal screens, the more exact exchange it needs. In our tests against 125 nonmagnetic solids' measured gaps, HSE06 was mostly nearer where PBE0 gave under 5 eV, which averaged 0.5 too wide. PBE0 was nearer above. Beyond 6.5 eV both fell short. The DFT code gives the levels and the moments, and our own scripts find the band edges among them."}, "notes": ["The DFT code calculated the crystal as relaxed in r²SCAN, with no atom moved, in PBE0, which has 25% exact exchange at every range, with the rest of exchange and correlation from PBE."], "values": {"band_gap_by_PBE0_in_eV": 3.06}, "structure": {"cell": {"a": 6.229, "c": 15.446}, "sites": [["Ba", "3a", 0.4318, 0, "1/3"], ["Cu", "6c", 0.0684, 0.4218, 0.4221], ["Ge", "3b", 0.2886, 0, "5/6"], ["S", "6c", 0.0461, 0.5306, 0.0528], ["S", "6c", 0.0944, 0.7632, 0.498]], "relaxed_in": "r²SCAN", "starting_structure": "a measured one from the Crystallography Open Database"}, "notes_on_the_results": {"notes": ["Band gap (PBE0): 3.06 eV, direct, at Γ. r²SCAN's own gap is 1.46 eV, and direct."], "on_the_method": {"caveats": ["It was published in P3₁, but has P3₁21 within 0.1 Å."]}}, "run_times": {"this_calculation": ["PBE0 single point with band energies (24 atoms, 36 k-points, bands at 4 k-points): 3.5 min on 16 vCPUs (AMD EPYC)."]}}